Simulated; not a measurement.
{"formula": "K3In4Br8", "space_group": "C2/m", "property": "Bader charges", "method": {"name": "r²SCAN+rVV10, with Bader's analysis of the density", "program": "our DFT code", "known_error": "In our tests on over 100 crystals, our DFT code's and VASP's mean charges of an element differed by 0.01 e in the median, and by about 0.3 e at most, in perchlorates, where our DFT code's match a calculation with all the electrons."}, "notes": ["Sites are numbered by element in the order of the structure's list, and are given only where an element's atoms differ by 0.05 e or more.", "A Bader charge is not an oxidation state: in a salt it's usually smaller, and in an alloy it also counts how the atoms share the space.", "Our own script averages the atoms' charges, and gives any maximum of the density on a bond between two like atoms of a non-metal or metalloid to those atoms.", "The remaining notes are on the crystal's structure and ground state.", "r²SCAN+rVV10 can choose the wrong magnetic order, or give one to a crystal that really has none."], "caution": "The crystal's structure or ground state is in some doubt; see the notes after the results.", "values": {"mean_charges_e": {"K": 0.84, "In": 0.82, "Br": -0.73}, "charges_of_unlike_sites_e": {"In1": 0.73, "In2": 1.12, "In3": 0.71, "Br1": -0.77, "Br2": -0.71, "Br3": -0.73, "Br4": -0.69}, "mean_basin_volumes_Å3": {"K": 22.0, "In": 29.3, "Br": 41.9}}, "structure": {"cell": {"a": 13.023, "b": 13.034, "c": 9.199, "beta": 134.88}, "sites": [["K", "2a", 0, 0, 0], ["K", "4f", 0.25, 0.25, 0.5], ["In", "2b", 0, 0.5, 0], ["In", "2c", 0, 0, 0.5], ["In", "4e", 0.25, 0.25, 0], ["Br", "4g", 0, 0.2479, 0], ["Br", "4h", 0, 0.2257, 0.5], ["Br", "4i", 0.2238, 0, 0.4978], ["Br", "4i", 0.2239, 0, 0.9514]], "relaxed_in": "r²SCAN+rVV10", "starting_structure": "a calculated one from the Alexandria database"}, "ground_state": {"method": "r²SCAN+rVV10", "program": "our DFT code", "energy_above_hull_meV_per_atom": 91, "magnetic_order": "antiferromagnetic"}, "notes_on_the_results": {"notes": ["The basins leave out 6% of the cell, where the density is under 0.001 electrons per bohr³.", "The remaining notes are on the crystal's structure and ground state.", "In r²SCAN+rVV10, a gap as narrow as this crystal's is often half the real one, or less."]}, "run_times": {"this_property": ["Our DFT code, r²SCAN+rVV10 single point with Bader charges (30 atoms, 32 k-points, spin-polarised): 91 s on 16 vCPUs (Intel Xeon)."]}}